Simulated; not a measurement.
{"formula": "Ba3LaAl8", "space_group": "R3m", "property": "Bader charges", "method": {"name": "r²SCAN, with Bader's analysis of the density", "program": "our DFT code", "known_error": "In our tests on over 100 crystals, our DFT code's and VASP's mean charges of an element differed by 0.01 e in the median, and by about 0.3 e at most, in perchlorates, where our DFT code's match a calculation with all the electrons."}, "notes": ["Sites are numbered by element in the order of the structure's list, and are given only where an element's atoms differ by 0.05 e or more.", "A Bader charge is not an oxidation state: in a salt it's usually smaller, and in an alloy it also counts how the atoms share the space.", "Our own script averages the atoms' charges, and gives any maximum of the density on a bond between two like atoms of a non-metal or metalloid to those atoms.", "Electrons between the atoms, as in an electride, count as an atom's unless the density has a maximum there."], "values": {"mean_charges_e": {"Ba": 0.95, "La": 1.18, "Al": -0.5}, "charges_of_unlike_sites_e": {"Ba1": 0.92, "Ba2": 0.96, "Ba3": 0.97}, "mean_basin_volumes_Å3": {"Ba": 25.9, "La": 25.0, "Al": 24.2}}, "structure": {"cell": {"a": 5.944, "c": 29.032}, "sites": [["Ba", "3a", 0, 0, 0], ["Ba", "3a", 0, 0, 0.1238], ["Ba", "3a", 0, 0, 0.498], ["La", "3a", 0, 0, 0.6233], ["Al", "3a", 0, 0, 0.3114], ["Al", "3a", 0, 0, 0.8105], ["Al", "9b", 0.166, 0.834, 0.897], ["Al", "9b", 0.1687, 0.8313, 0.3924]], "relaxed_in": "r²SCAN", "starting_structure": "a calculated one from the Alexandria database"}, "ground_state": {"method": "r²SCAN", "program": "our DFT code", "energy_above_hull_meV_per_atom": 58, "magnetic_order": "none"}, "run_times": {"this_property": ["Our DFT code, r²SCAN single point with Bader charges (12 atoms, 338 k-points): 47 s on 4 vCPUs (Intel Xeon)."]}}